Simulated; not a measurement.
{"material": "Cu₃Au(111) on Mo-ended SrMoO₃(001) (cubic perovskite structure)", "family": "metal films on metallic oxides", "design": {"metal": "Cu3Au(111)", "substrate": "SrMoO3(001):Mo"}, "interface": "Cu₃Au(111) on Mo-ended SrMoO₃(001) (cubic perovskite structure)", "metal_structure": "L1₂", "model": "A clean film on a clean face, at 0 K. It is strained to a common cell with at least six of its atoms to a layer, and never to a smaller one or a multiple of that, even where the two lattices match, so it usually meets the face at many different sites. The work of adhesion is the work to part them, or twice the metal's surface energy if that is less. The contact angle follows from it by the Young–Dupré equation.", "method": "r²SCAN+rVV10 with PAW at 450 eV, in the DFT code. The learned potential PET-MAD searched for the face's reconstruction and the film's placing, and DFT relaxed the lowest that it found, with the ceramic's lower half held and the film's outer layers rigid. There is no dipole correction. Each material's crystal and surface energy, and an insulator's band edges, were calculated once beforehand, and aren't among this design's timed runs.", "check_against_measurements": {"summary": "No measurement of wetting was found for these crystals, so the values are unchecked. On insulating oxides and halides, the same method's changes were 0.73 J/m² off, against 0.84 for predicting none.", "properties": {}}, "warnings": ["This face's ending names its highest atoms, or an ionic crystal's highest cation, which needn't make up its whole outer plane.", "The film is perfectly ordered, and none of its elements is let gather at a face. Its contact angle is only formal."], "caution": "Some of these results are doubtful; see the notes after them.", "work_of_adhesion_J_per_m2": 1.56, "work_to_part_J_per_m2": 1.56, "work_to_part_before_sides_relax_J_per_m2": 1.97, "work_to_part_by_PET_MAD_J_per_m2": 1.16, "given_back_as_sides_relax_J_per_m2": {"film": 0.1, "ceramic": 0.31}, "contact_angle_degrees": 92, "metal_surface_energy_J_per_m2": 1.63, "ceramic_surface_energy_mean_of_both_faces_J_per_m2": 1.56, "first_layer_above_highest_ceramic_atom_angstrom": 2.32, "first_layer_to_nearest_ceramic_atom": {"Au–Sr": {"least_angstrom": 4.29, "mean_angstrom": 4.59, "film_atoms": 3, "film_atoms_near_the_least": 2, "near_means_within_angstrom": 0.35}, "Au–O": {"least_angstrom": 3.02, "mean_angstrom": 3.08, "film_atoms": 3, "film_atoms_near_the_least": 3, "near_means_within_angstrom": 0.35}, "Au–Mo": {"least_angstrom": 2.63, "mean_angstrom": 2.92, "film_atoms": 3, "film_atoms_near_the_least": 2, "near_means_within_angstrom": 0.35}, "Cu–Sr": {"least_angstrom": 4.36, "mean_angstrom": 4.58, "film_atoms": 9, "film_atoms_near_the_least": 8, "near_means_within_angstrom": 0.35}, "Cu–O": {"least_angstrom": 2.21, "mean_angstrom": 2.66, "film_atoms": 9, "film_atoms_near_the_least": 4, "near_means_within_angstrom": 0.35}, "Cu–Mo": {"least_angstrom": 2.56, "mean_angstrom": 2.86, "film_atoms": 9, "film_atoms_near_the_least": 8, "near_means_within_angstrom": 0.35}}, "in_the_top_angstrom_of_a_cell_of_the_bare_face": "2 O and 1 Mo", "area_angstrom2": 78.4, "film_principal_strains": [0.066, 0.0257], "angle_as_laid_between_film_shortest_in_plane_bond_and_face_shortest_repeat_degrees": 14.0, "k_mesh": [5, 2, 1], "crystals": ["SrMoO₃ is indexed in Pm-3m, with a = 3.961 Å, as DFT relaxed it. It started from the Materials Project's entry mp-18747, which PET-MAD relaxed first.", "Cu₃Au is indexed in Pm-3m, with a = 3.716 Å, as DFT relaxed it. It started from the Crystallography Open Database's entry 9013496, which PET-MAD relaxed first."], "structure_relaxed_by_PET_MAD": {"cell_angstrom": [[3.961, 3.961, 0.0], [-7.922, 11.883, 0.0], [0.0, 0.0, 29.703]], "elements": ["Sr", "Sr", "Sr", "Sr", "Sr", "O", "O", "O", "O", "O", "Mo", "Mo", "Mo", "Mo", "Mo", "O", "O", "O", "O", "O", "O", "O", "O", "O", "O", "Sr", "Sr", "Sr", "Sr", "Sr", "O", "O", "O", "O", "O", "Mo", "Mo", "Mo", "Mo", "Mo", "O", "O", "O", "O", "O", "O", "O", "O", "O", "O", "Sr", "Sr", "Sr", "Sr", "Sr", "O", "O", "O", "O", "O", "Mo", "Mo", "Mo", "Mo", "Mo", "O", "O", "O", "O", "O", "O", "O", "O", "O", "O", "Cu", "Cu", "Cu", "Cu", "Cu", "Cu", "Cu", "Cu", "Cu", "Au", "Au", "Au", "Cu", "Cu", "Cu", "Cu", "Cu", "Cu", "Cu", "Cu", "Cu", "Au", "Au", "Au", "Cu", "Cu", "Cu", "Cu", "Cu", "Cu", "Cu", "Cu", "Cu", "Au", "Au", "Au", "Cu", "Cu", "Cu", "Cu", "Cu", "Cu", "Cu", "Cu", "Cu", "Au", "Au", "Au"], "positions_angstrom": [[-1.969, 9.906, 5.728], [-5.93, 9.906, 5.728], [-5.93, 13.867, 5.728], [1.992, 5.946, 5.728], [-1.969, 5.946, 5.728], [-3.965, 7.921, 5.5], [-3.965, 11.882, 5.5], [3.957, 3.96, 5.5], [-0.004, 3.96, 5.5], [-0.004, 7.921, 5.5], [-3.961, 7.923, 7.504], [-3.962, 11.884, 7.504], [-0.0, 0.001, 7.504], [-0.0, 3.962, 7.504], [-0.0, 7.923, 7.504], [-1.981, 7.923, 7.519], [-1.981, 11.884, 7.519], [-5.942, 11.884, 7.519], [1.98, 3.962, 7.519], [-1.981, 3.962, 7.519], [-3.961, 9.903, 7.52], [-3.961, 13.864, 7.52], [0.0, 1.981, 7.52], [0.0, 5.942, 7.52], [-3.961, 5.942, 7.52], [-1.98, 9.902, 9.514], [-5.941, 9.902, 9.514], [1.98, 1.98, 9.514], [1.98, 5.941, 9.514], [-1.98, 5.941, 9.514], [-3.961, 7.922, 9.514], [-3.961, 11.883, 9.514], [0.0, 0.0, 9.514], [-0.0, 3.961, 9.514], [-0.0, 7.922, 9.514], [-3.957, 7.919, 11.476], [-3.966, 11.888, 11.478], [-0.005, 0.006, 11.483], [0.008, 3.955, 11.486], [-0.006, 7.929, 11.486], [-1.98, 7.924, 11.431], [-1.979, 11.885, 11.472], [-5.946, 11.884, 11.471], [1.983, 3.967, 11.436], [-1.979, 3.963, 11.504], [-3.957, 9.902, 11.472], [-3.959, 13.87, 11.47], [0.001, 1.98, 11.437], [0.002, 5.942, 11.503], [-3.957, 5.943, 11.43], [-1.983, 9.906, 13.592], [-5.955, 9.918, 13.59], [-5.959, 13.885, 13.667], [1.99, 5.934, 13.592], [-1.994, 5.957, 13.574], [-3.903, 7.866, 13.444], [-3.969, 11.895, 13.432], [-7.975, 11.938, 13.47], [0.087, 3.885, 13.453], [-0.086, 8.013, 13.453], [-3.963, 7.934, 15.458], [-3.962, 11.892, 15.408], [-7.925, 11.897, 15.492], [-0.03, 4.003, 15.468], [0.017, 7.916, 15.467], [-1.977, 7.918, 15.533], [-1.983, 11.879, 15.3], [-5.945, 11.892, 15.33], [1.971, 4.012, 15.521], [-1.982, 3.987, 15.244], [-3.951, 9.912, 15.292], [-3.96, 13.874, 15.333], [-0.028, 2.001, 15.518], [-0.021, 5.954, 15.252], [-3.934, 5.949, 15.534], [-5.054, 10.996, 17.935], [0.104, 9.705, 17.751], [-6.311, 16.208, 17.735], [-3.601, 15.547, 18.065], [-2.419, 10.4, 17.955], [-8.774, 16.752, 17.977], [-3.012, 13.04, 17.933], [-1.734, 7.862, 17.753], [-4.277, 18.248, 17.749], [-5.596, 13.581, 17.92], [-0.435, 12.381, 18.022], [-7.011, 18.956, 17.937], [-4.226, 14.147, 20.047], [-2.829, 8.85, 20.0], [-5.524, 19.407, 20.016], [-6.844, 14.83, 19.912], [-1.572, 13.519, 20.036], [-0.254, 8.235, 19.93], [-6.163, 12.211, 20.047], [-0.866, 10.811, 19.997], [-7.463, 17.468, 20.013], [-4.876, 16.818, 19.925], [-3.524, 11.51, 20.006], [-2.197, 6.218, 19.858], [-3.338, 17.266, 22.057], [-2.017, 11.984, 22.057], [-8.619, 18.586, 22.057], [-4.658, 12.644, 22.057], [0.623, 11.324, 22.057], [-5.978, 17.926, 22.057], [-5.318, 15.285, 22.057], [-3.998, 10.004, 22.057], [-6.638, 20.566, 22.057], [-2.677, 14.625, 22.057], [-1.357, 9.344, 22.057], [-7.959, 15.945, 22.057], [-5.098, 11.104, 24.203], [0.183, 9.784, 24.203], [-6.418, 16.385, 24.203], [-3.778, 15.725, 24.203], [-2.457, 10.444, 24.203], [-9.059, 17.046, 24.203], [-3.118, 13.084, 24.203], [-1.797, 7.803, 24.203], [-4.438, 18.366, 24.203], [-5.758, 13.745, 24.203], [-0.477, 12.424, 24.203], [-7.078, 19.026, 24.203]]}, "structure_relaxed_by_DFT": {"cell_angstrom": [[3.961, 3.961, 0.0], [-7.922, 11.883, 0.0], [0.0, 0.0, 29.703]], "elements": ["Sr", "Sr", "Sr", "Sr", "Sr", "O", "O", "O", "O", "O", "Mo", "Mo", "Mo", "Mo", "Mo", "O", "O", "O", "O", "O", "O", "O", "O", "O", "O", "Sr", "Sr", "Sr", "Sr", "Sr", "O", "O", "O", "O", "O", "Mo", "Mo", "Mo", "Mo", "Mo", "O", "O", "O", "O", "O", "O", "O", "O", "O", "O", "Sr", "Sr", "Sr", "Sr", "Sr", "O", "O", "O", "O", "O", "Mo", "Mo", "Mo", "Mo", "Mo", "O", "O", "O", "O", "O", "O", "O", "O", "O", "O", "Cu", "Cu", "Cu", "Cu", "Cu", "Cu", "Cu", "Cu", "Cu", "Au", "Au", "Au", "Cu", "Cu", "Cu", "Cu", "Cu", "Cu", "Cu", "Cu", "Cu", "Au", "Au", "Au", "Cu", "Cu", "Cu", "Cu", "Cu", "Cu", "Cu", "Cu", "Cu", "Au", "Au", "Au", "Cu", "Cu", "Cu", "Cu", "Cu", "Cu", "Cu", "Cu", "Cu", "Au", "Au", "Au"], "positions_angstrom": [[-1.969, 9.906, 5.728], [-5.93, 9.906, 5.728], [-5.93, 13.867, 5.728], [1.992, 5.946, 5.728], [-1.969, 5.946, 5.728], [-3.965, 7.921, 5.5], [-3.965, 11.882, 5.5], [3.957, 3.96, 5.5], [-0.004, 3.96, 5.5], [-0.004, 7.921, 5.5], [-3.961, 7.923, 7.504], [-3.962, 11.884, 7.504], [-0.0, 0.001, 7.504], [-0.0, 3.962, 7.504], [-0.0, 7.923, 7.504], [-1.981, 7.923, 7.519], [-1.981, 11.884, 7.519], [-5.942, 11.884, 7.519], [1.98, 3.962, 7.519], [-1.981, 3.962, 7.519], [-3.961, 9.903, 7.52], [-3.961, 13.864, 7.52], [0.0, 1.981, 7.52], [0.0, 5.942, 7.52], [-3.961, 5.942, 7.52], [-1.98, 9.902, 9.514], [-5.941, 9.902, 9.514], [1.98, 1.98, 9.514], [1.98, 5.941, 9.514], [-1.98, 5.941, 9.514], [-3.961, 7.922, 9.514], [-3.961, 11.883, 9.514], [0.0, 0.0, 9.514], [0.0, 3.961, 9.514], [0.0, 7.922, 9.514], [-3.958, 7.922, 11.463], [-3.964, 11.889, 11.478], [-0.006, 0.009, 11.472], [0.006, 3.958, 11.478], [-0.006, 7.931, 11.474], [-1.981, 7.925, 11.41], [-1.979, 11.885, 11.466], [-5.947, 11.889, 11.465], [1.98, 3.965, 11.423], [-1.981, 3.965, 11.497], [-3.962, 9.904, 11.468], [-3.963, 13.873, 11.464], [-0.003, 1.984, 11.423], [0.0, 5.946, 11.497], [-3.961, 5.946, 11.409], [-1.982, 9.914, 13.571], [-5.957, 9.928, 13.584], [-5.952, 13.885, 13.609], [1.992, 5.942, 13.585], [-1.982, 5.953, 13.559], [-3.89, 7.854, 13.404], [-3.97, 11.901, 13.41], [-7.983, 11.951, 13.428], [0.075, 3.891, 13.425], [-0.091, 8.023, 13.422], [-3.962, 7.936, 15.428], [-3.964, 11.899, 15.404], [-7.923, 11.898, 15.502], [-0.024, 3.999, 15.467], [0.009, 7.927, 15.442], [-1.98, 7.921, 15.517], [-1.972, 11.878, 15.257], [-5.952, 11.904, 15.298], [1.967, 4.009, 15.537], [-1.986, 3.992, 15.201], [-3.948, 9.905, 15.245], [-3.97, 13.886, 15.3], [-0.03, 2.008, 15.539], [-0.02, 5.96, 15.192], [-3.941, 5.954, 15.522], [-5.059, 10.973, 17.885], [0.069, 9.694, 17.754], [-6.254, 16.187, 17.704], [-3.602, 15.532, 18.018], [-2.455, 10.428, 17.871], [-8.714, 16.679, 17.938], [-3.002, 13.03, 17.883], [-1.73, 7.893, 17.757], [-4.263, 18.178, 17.706], [-5.59, 13.559, 17.867], [-0.415, 12.345, 17.982], [-7.018, 18.939, 17.883], [-4.226, 14.123, 19.972], [-2.815, 8.848, 19.928], [-5.523, 19.38, 19.943], [-6.846, 14.814, 19.841], [-1.581, 13.512, 19.948], [-0.25, 8.221, 19.874], [-6.156, 12.199, 19.973], [-0.877, 10.79, 19.931], [-7.452, 17.454, 19.946], [-4.872, 16.796, 19.872], [-3.529, 11.499, 19.937], [-2.178, 6.182, 19.781], [-3.337, 17.246, 21.962], [-2.016, 11.965, 21.962], [-8.618, 18.567, 21.962], [-4.657, 12.625, 21.962], [0.624, 11.305, 21.962], [-5.977, 17.907, 21.962], [-5.317, 15.266, 21.962], [-3.997, 9.985, 21.962], [-6.637, 20.547, 21.962], [-2.676, 14.606, 21.962], [-1.356, 9.325, 21.962], [-7.958, 15.926, 21.962], [-5.097, 11.085, 24.107], [0.184, 9.765, 24.107], [-6.417, 16.366, 24.107], [-3.777, 15.706, 24.107], [-2.456, 10.425, 24.107], [-9.058, 17.026, 24.107], [-3.116, 13.065, 24.107], [-1.796, 7.784, 24.107], [-4.437, 18.347, 24.107], [-5.757, 13.726, 24.107], [-0.476, 12.405, 24.107], [-7.077, 19.007, 24.107]]}, "notes_on_the_results": {"known_limit": "The work to part is the strained film's, while the metal's surface energy is the unstrained one. The contact angle, the cap on the work of adhesion and any interface energy therefore mix the two, and may be biased where the strain changes the film's area by over 5%, as it does in this cell. The size of that bias wasn't calculated. There is no Hubbard U, and no spin unless the metal is a magnet, so the oxide's metal ions at the cut face may be poorly described. "}, "run_times": ["search of a film's placings with PET-MAD (123 atoms): 110 s on 16 vCPUs (AMD EPYC).", "r²SCAN+rVV10 relaxation of a slab, 5 runs (48 to 123 atoms): 88 to 471 s each on 16 vCPUs (AMD EPYC, Intel Xeon)."]}